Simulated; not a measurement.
{"formula": "TbCu4In", "space_group": "F-43m", "property": "surface energy and work function", "of": {"face": "(1 0 0)", "termination": "half a plane of Tb, with 2 Cu at 0.89 Å beneath it as cut"}, "method": {"name": "r²SCAN on a slab", "program": "our DFT code", "known_error": "In our r²SCAN tests, work functions were 0.2 eV too low on average and up to 0.7 (37 faces of 16 crystals), and five elements' mean surface energies within 21% of measurement; compounds' are untested."}, "notes": ["The surface stress is rough: in our test on one face of a metal, it went from 0.8 to 1.9 N/m with the mesh and the thickness.", "The cut leaves half of one plane on each side, and a face that ends in a whole plane can have very different values.", "The cut breaks 23.3 Tb–Cu (2.98 Å), 15.5 Cu–Cu (2.53 Å), 15.5 Cu–In (2.98 Å) and 7.8 Tb–In (3.11 Å) bonds per nm², for the two new faces together.", "The slab is bare and stoichiometric. A learned potential (PET-OMat) chose its cut and starting positions, from which r²SCAN relaxed it. A reconstruction may have been missed, and no other thickness was tried.", "The remaining notes are on the crystal's structure and ground state.", "Tb is calculated as trivalent, with its 4f electrons held in the core, so their moment and levels are left out. Its PAW file is pslibrary's, regenerated with an added f projector that was set by agreement with VASP."], "structure": {"cell": {"a": 7.178}, "sites": [["Tb", "4a", 0, 0, 0], ["Cu", "16e", 0.6245, 0.6245, 0.6245], ["In", "4c", 0.25, 0.25, 0.25]], "relaxed_in": "r²SCAN", "starting_structure": "a calculated one from the Materials Project", "slab": {"atoms": 48, "thickness_A": 14.4, "surface_cell": {"a": 7.18, "b": 7.18, "gamma": 90.0}}}, "values": {"surface_energy_J_per_m2": 1.57, "work_function_eV": 3.03, "tensile_surface_stress_averaged_over_directions_N_per_m": 1.4, "outer_atoms_move_out_from_slab_middle_A": {"Tb": -0.23}}, "ground_state": {"method": "r²SCAN", "program": "our DFT code", "energy_above_hull_meV_per_atom": 0, "magnetic_order_without_4f_moments": "none"}, "notes_on_the_results": {"notes": ["Another cut of this face gives 1.62 J/m², as the mean of its two sides."]}, "run_times": {"this_property": ["The learned potential PET-OMat, first guess at the structure, which DFT may not use (6 atoms): 9 s on 4 vCPUs (AMD EPYC).", "The learned potential PET-OMat, screening and relaxations of candidate slabs, 4 runs (at most 112 atoms): from 45 s (1 face) to 2.5 min (7 faces) on 16 vCPUs (AMD EPYC), summing to 4.9 min.", "Our DFT code, r²SCAN relaxation in a fixed cell, 6 runs (cell with vacuum): from 25 s (24 atoms, 64 k-points, 4 steps) to 74 s (30 atoms, 48 k-points, 5 steps) on 16 vCPUs (AMD EPYC), summing to 5.2 min.", "Our DFT code, r²SCAN single point, 7 runs: from 32 s (24 atoms, 121 k-points, cell with vacuum) to 85 s (30 atoms, 88 k-points, cell with vacuum) on 16 vCPUs (AMD EPYC), summing to 6.5 min.", "Our DFT code, r²SCAN single point, 3 runs (6 atoms): from 65 s (1,936 k-points) to 2.2 min (2,288 k-points) on 4 vCPUs (AMD EPYC), summing to 4.5 min.", "Together these used 4.7 vCPU-hours.", "These runs were for 6 cuts of its faces together."]}}